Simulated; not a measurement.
{"film": "amorphous In–Ga–Zn oxide (In:Ga:Zn = 2:1:1)", "defect": "one H in an oxygen vacancy", "method": "Plane-wave PAW DFT in VASP 6.6.1, with the potentials In_d, Ga_d_GW, Zn, O and H, at 450 eV, in a periodic amorphous cell of about 72 metal atoms, made self-consistent at the one k-point (¼, ¼, ¼). Each run begins with a rough one in PBEsol, which in a charged cell gives a BRMIX warning, as it starts from neutral atoms. Every run is a single point at a structure that r²SCAN relaxed in our DFT code, in a cell that a learned potential had quenched. A defect's structure is a minimum from a search about one site. It needn't be the lowest there, nor its charge the stable one. The cell has one defect for about 100 O, and a uniform background cancels any charge. Its O are matched to the perfect film's by the least movement, which also names any vacant site, and a distance from the defect is from the nearest of that site and its H. r²SCAN and LAK are meta-GGAs, and HSE06 is a screened hybrid. A shift is a core electron's binding energy, as XPS sees it, less its element's mean in the perfect cell. An initial-state shift has no hole, and is that of the depth of r²SCAN's 1s level, for the metals too. A shift with the hole comes from the cost in total energy of taking an electron from one atom's O 1s, In 3d, Ga 2p or Zn 2p shell and out of the cell, while the valence electrons relax, without spin, and the atoms and the other core electrons are held. That cost less the 1s level's depth is set against its mean over eight O, or two atoms of that metal, drawn at random from the perfect cell, and the difference is added to the initial-state shift. A defect's cell is aligned with the perfect one on the levels of the half of the atoms that lie furthest from the defect. The atoms described are any hydroxyl's O, the nearest metal to any H on metal and, where electrons are trapped, the nearby metal or pair of metals whose spheres gain most s electrons in r²SCAN. Beside an H, those must also match the metals that hold the electrons in our DFT code. If that leaves no O or no metal, the most changed one is added, which is that within 4 Å whose 1s level the defect moves most, up or down. In, Ga and Zn count as bonded to O within 2.65, 2.35 and 2.5 Å, and to H within 2.45, 2.2 and 2.25, and H to O within 1.3.", "film's_making": "The film is modelled by 8 cubic, periodic and stoichiometric cells of 171 atoms, with no surface and no hydrogen of their own. A learned potential cooled each from a melt, at 10 K/ps from 1,900 to 700 K, at no pressure. r²SCAN relaxed the cells to zero pressure, though a cube keeps a shear stress of about 1 GPa, and aged them: it put a vacancy (neutral, and +2) or a proton at each O, or a hydride beside each metal atom, relaxed, undid that and relaxed again, and kept any form that was over 0.04 eV lower with no O–O or metal–metal bond. A wider search can still find lower ones. A sputtered or ALD film isn't made so, and its structure may differ.", "known_errors": "An initial-state shift can have the wrong sign beside a defect: in our first 450 or so defects, r²SCAN's hole added 0.4 to 1.0 eV at a hydroxyl, and took 0.3 to 1.0 eV from a metal with trapped electrons, 0.2 ± 0.1 from a hydride's metal and 0.1 ± 0.2 from an O beside a vacancy. Beside a charged defect that was alone, with no free carriers, the shifts would be roughly 0.2 eV higher for each positive charge and lower for each negative one, which can be 100% of them, and that isn't added. The few drawn atoms leave the zero of the shifts with a hole unsure by about 0.04 eV, or 8% of a shift of 0.5 eV. In five defects' cells, a cutoff of 600 eV or four k-points moved r²SCAN's shifts by at most 0.01 eV, or 2% of their mean size. Between gases, such shifts were within about 5% of those of PySCF with all electrons, though each metal had only two or three gases. No larger cell was tried, and no second code has repeated a film.", "lab_check": "Against hydroxyls' measured O 1s shifts in eight crystalline hydroxides and oxyhydroxides, r²SCAN's were 14% (0.16 eV) off on average, mostly too small, which passes our bar of 25%. LAK's and HSE06's were 12% off. In amorphous InGaZnO₄, ZnGa₂O₄ and ZnAl₂O₄, seven separations of O 1s from a metal's line, less the same in that metal's own oxide, were 92% (0.23 eV) off in r²SCAN, which misses that bar, though the sources themselves scatter by 0.1 to 0.3 eV. The shifts of metal–metal bonds in GaSe and InSe had the right sign and were 33% too small, but are too few for a test. No shift at a vacancy or a hydride was checked.", "series": "XPS shifts: single H atoms in oxygen vacancies in amorphous In–Ga–Zn oxide (In:Ga:Zn = 2:1:1)", "cell": {"name": "cell 2, site 107, from a later search", "atoms_with_no_defect": "In36 Ga18 Zn18 O99", "side_Å": 13.01, "film's_density_g/cm³": 6.1}, "charge": "−1", "hydrogen_is": "H on metal", "metals_about_the_vacant_site_in_the_perfect_film": "In3Zn", "atoms_within_4_Å_of_the_defect_or_described_below,_by_their_numbers_in_this_cell,_xyz_in_Å": "the vacant site: -1.38 0.39 -0.21; H 170: 0.00 0.00 0.00; Zn 57: -0.52 -0.16 -1.61; In 5: 0.22 1.38 1.21; In 31: -1.78 -1.14 0.77; In 6: -3.26 1.06 -0.34; O 125: 1.51 0.55 -1.74; O 92: -0.59 -0.27 2.39; O 90: 2.19 -0.55 1.07; O 100: -0.75 -2.07 -1.63; O 155: -0.10 -2.55 1.14; O 167: 0.35 2.76 -0.38; Ga 44: 0.99 -1.43 2.23; O 98: -1.35 2.61 1.79; O 148: -3.46 0.85 -2.54; In 29: 2.93 -0.80 -0.92; O 106: -0.66 0.61 -3.35; O 118: -3.41 -0.66 2.08; Ga 40: 1.65 2.48 -1.59; O 82: -3.19 3.23 -0.56; In 32: 0.60 -3.40 -0.72; O 91: -2.94 -2.80 0.21; O 80: 1.75 2.18 2.34; O 136: -4.95 -0.37 -0.65; Ga 53: -2.20 1.57 -3.65; In 10: -1.19 4.11 0.25", "about_this_form": ["A wider search in r²SCAN has since found a lower form at this site and charge.", "In r²SCAN this form's highest filled level lies over the conduction edge or within 0.3 eV of it, so in a larger cell the band may take its electrons.", "Its H is bonded as at charge +1, and metals nearby trap the two further electrons. Except in Ga-rich films with no In, such forms nearly always lie over their site's form at +1 in HSE06, even with the Fermi level at the conduction edge."], "atoms": [{"line": "O 1s of atom 118", "is": "the most changed O within 4 Å", "neighbours_(and_how_many_O_each_metal_has)": "In at 2.00 Å (4 O), In at 2.08 Å (6 O), In at 2.14 Å (4 O)", "from_the_defect_Å": 3.24, "in_the_perfect_film": "In at 2.07 Å (4 O), In at 2.14 Å (6 O), In at 2.17 Å (6 O), In at 2.39 Å (6 O)", "moved_from_there_Å": 0.54, "initial-state_shift_in_r²SCAN_eV": -0.71, "of_which_the_change_from_the_perfect_film_eV": -0.57, "shift_with_the_hole_eV": {"r²SCAN": -0.98, "LAK": -1.02, "HSE06": -1.0}}, {"line": "Zn 2p of atom 57", "is": "the nearest metal to an H on metal", "neighbours": "O at 1.90, 1.92 and 2.15 Å; H at 1.70 Å; nearest metal In at 2.88 Å", "from_the_defect_Å": 1.7, "in_the_perfect_film": "O at 1.89, 1.92, 1.94 and 2.13 Å; nearest metal In at 2.90 Å", "moved_from_there_Å": 0.31, "initial-state_shift_in_r²SCAN_eV": 0.7, "of_which_the_change_from_the_perfect_film_eV": 0.8, "shift_with_the_hole_eV": {"r²SCAN": 0.01, "LAK": -0.1, "HSE06": 0.01}}, {"line": "In 3d of atom 6", "is": "a metal with a share of the trapped electrons", "neighbours": "O at 2.18, 2.22, 2.24 and 2.34 Å; nearest metal In at 2.88 Å", "from_the_defect_Å": 2.0, "in_the_perfect_film": "O at 2.13, 2.14, 2.17, 2.24, 2.24 and 2.39 Å; nearest metal Ga at 3.14 Å", "moved_from_there_Å": 0.19, "s_electrons_gained_in_r²SCAN": 0.19, "initial-state_shift_in_r²SCAN_eV": -0.04, "of_which_the_change_from_the_perfect_film_eV": -0.18, "shift_with_the_hole_eV": {"r²SCAN": -0.74, "LAK": -0.73, "HSE06": -0.79}}], "other_atoms_within_4_Å": {"columns": "the atom (and its neighbours), its distance from the defect in Å, its initial-state shift in r²SCAN, and the change in that from the perfect film, in eV", "rows": ["In 5 (4 O and 1 H, was 6 O) 1.85 -0.22 0.06", "In 31 (4 O and 1 H, was 6 O) 1.86 0.05 0.09", "O 125 (In2GaZn) 2.37 0.20 -0.19", "O 92 (In3Ga) 2.48 0.21 -0.14", "O 90 (In2Ga, was In3Ga) 2.50 0.31 -0.19", "O 100 (In2Zn, was In3Zn) 2.74 -0.25 -0.18", "O 155 (In2GaZn) 2.80 0.44 -0.15", "O 167 (In2Ga) 2.81 -0.15 0.03", "Ga 44 (5 O) 2.83 0.17 -0.05", "O 98 (In2Zn) 2.98 -0.64 0.09", "O 148 (InGa2) 3.16 -0.32 -0.21", "In 29 (5 O) 3.17 0.48 -0.09", "O 106 (InGaZn) 3.23 -0.35 0.02", "Ga 40 (4 O) 3.37 0.00 -0.06", "O 82 (In3Ga) 3.38 0.11 -0.11", "In 32 (5 O) 3.52 0.43 -0.12", "O 91 (In3) 3.58 -0.66 -0.33", "O 80 (In2Zn) 3.65 -0.20 0.14", "O 136 (In3Ga) 3.68 -0.42 -0.21", "Ga 53 (4 O) 3.73 -0.51 -0.12", "In 10 (7 O) 3.75 -0.23 0.00"]}, "initial-state_shifts_in_r²SCAN_of_the_cell's_98_O": {"mean_change_from_the_perfect_film_of_the_14_within_4_Å_eV": -0.14, "greatest_eV": {"here": 1.17, "at_the_same_sites_in_the_perfect_film": 1.22}, "number_over_+0.8_eV": {"here": 1, "at_the_same_sites_in_the_perfect_film": 1}}, "rough_addition_to_the_shifts_beside_the_defect_if_it_were_alone,_with_no_background_or_free_carriers,_as_a_point_charge_in_the_film's_calculated_static_permittivity_eV": -0.19, "mean_seconds_for_one_hole_on_16_vCPUs,_with_the_last_two_starting_from_r²SCAN's_orbitals": {"the start in PBEsol": 259, "r²SCAN": 484, "LAK": 606, "HSE06": 2686}, "run_times": ["r²SCAN ground state, with core levels and field gradients, in VASP, 2 runs (171 atoms): 487 to 755 s each on 16 vCPUs (AMD EPYC).", "single points with a core hole in r²SCAN, then LAK, then HSE06, in VASP, 3 runs (171 atoms): 3,594 to 4,494 s each on 16 vCPUs (AMD EPYC, Intel Xeon).", "LAK ground state, with core levels and field gradients, in VASP (171 atoms): 1,034 s on 16 vCPUs (AMD EPYC).", "HSE06 ground state, with core levels and field gradients, in VASP (171 atoms): 3,593 s on 16 vCPUs (AMD EPYC)."]}